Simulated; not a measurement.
{"material": "amorphous SiO₂/largely crystalline HfO₂ with an oxide layer of 75% Ti and 25% Te", "family": "dipole layers between amorphous silica and largely crystalline hafnia", "design": {"dopant": "Ti", "codopant": "Te", "share": 25}, "added_cations_1e14_per_cm2": {"Te": 1.81, "Ti": 5.44}, "method": "Learned potentials made this structure. NEP89 quenched the two films, and PET-MAD relaxed them, and then, with every mass set to 25 u, melted the middle of the stack at 5000 K, held it at 3200 K for 4.5 ps, cooled it to 1400 K in 9 ps and then to 100 K, and relaxed it. r²SCAN at 500 eV (PAW, Γ point, dipole correction) then relaxed it for up to 12 steps, towards 0.12 eV/Å. Atoms tagged 0 stayed where the potentials put them, and those tagged 2 moved as one body. The undoped stacks' and crystalline oxides' values were calculated beforehand in the DFT code, with the same PAW files. A threshold shift is the vacuum step of a blank, which is the same stack with a layer of HfO₂, less this stack's.", "check_against_measurements": "This method missed its check: for six elements, differences between mean shifts were 0.32 V off, where 0.25 was allowed and predicting no change gives 0.44. That supports a large change's direction, and not its size. The other quantities are unchecked. No measured shift was compared for Te. Measured with Ti alone, in other stacks: about +0.25 V for 1 nm of its oxide (Maeng et al., Applied Physics Letters 96, 082905, 2010).", "limits": "There is no silicon channel, gate metal or fixed charge, and the layer was put at the interface by hand. The potentials have no explicit long-range electrostatics. PET-MAD's energies favour large dipoles more than r²SCAN's do, so it probably exaggerates differences between layers. The slab's free faces can set its gap. The melt's height is fixed by an assumed volume for each oxide, which the added thickness mostly repeats.", "note": "This is one small glass. Its step scatters from glass to glass by 0.6 to 1.2 V, depending on the layer, so only the mean of many is a prediction. A state's shares are as the DFT code divides it among the atoms, and another division would give other shares.", "zero_of_the_shifts": "The blank only adds HfO₂ to HfO₂, which should shift nothing, yet its vacuum step lies 0.26 ± 0.05 V from that of the stack with no layer, for an unknown cause. So the zero of these shifts is unsure by about that much, and those from the blank were mostly more negative than the measured ones.", "threshold_shift_of_all_cells_V": {"mean": -0.373, "standard_error": 0.063, "cells": 126, "mean_from_the_stack_with_no_layer": -0.104}, "left_out_of_the_mean_because": "the gap was under 0.2 eV", "r2SCAN": {"vacuum_step_hafnia_less_silica_eV": 1.553, "slab_gap_eV": 0.047, "highest_filled_state_shares": {"O": 0.96, "Si": 0.0, "Hf": 0.04, "Ti": 0.0, "Te": 0.0}, "lowest_empty_state_shares": {"O": 0.39, "Si": 0.6, "Hf": 0.0, "Ti": 0.0, "Te": 0.0}, "threshold_shift_V": -2.819, "largest_force_left_eV_per_angstrom": 0.112, "dopants": {"Te": {"effective_coordination_number": 3.55, "oxygen_bond_angstrom": 1.955, "share_of_its_oxygens_on_Si": 0.62, "share_of_its_oxygens_on_Hf": 0.25}, "Ti": {"effective_coordination_number": 4.53, "oxygen_bond_angstrom": 1.874, "share_of_its_oxygens_on_Si": 0.3, "share_of_its_oxygens_on_Hf": 0.65}}, "Si_O_Si_bridges": 38, "oxygens_on_one_Si": 19, "O_O_bonds": 0}, "structure_from_the_learned_potentials": {"cell_angstrom": [10.5, 10.5, 29.0], "elements": "O O Si O O O O O O Si Si O Si Si Si O O O Si O O O Si O O O Si Si O O Si O O O Si O Si O O Si O O O O O Si O Si O Si Si O O Si Si Si O O O O O Si O O O O Si Si O O O O Hf O O Hf Hf O O Hf O O O Hf O O O O O O O O O Hf O O O Hf Hf O O Hf O Hf O O Hf O Hf O Hf O O O Hf O Hf Hf O O O O O Hf Hf O Hf Hf Hf Hf O O O O O O Hf O O O O Hf O O O O O O O O O O O O Ti O Te O Ti Ti Ti O O O Ti O Te Ti", "tags": "011110111000001011111011111000010110111000100010011000110110111011010101211221211111222112112222112221111222212121111222221121121111112211222222111111111111111111111111", "positions_angstrom": [[4.499, 5.243, 7.958], [10.416, 2.821, 9.867], [7.404, 4.909, 13.89], [4.222, 7.709, 15.199], [2.478, 7.868, 11.245], [5.368, 9.921, 7.787], [5.624, 7.186, 12.541], [9.204, 0.447, 10.265], [10.398, 6.495, 10.244], [0.792, 3.009, 8.608], [7.914, 2.068, 6.334], [8.447, 5.785, 8.467], [2.76, 0.124, 5.593], [0.438, 2.083, 5.823], [8.857, 6.789, 9.692], [2.792, 8.955, 5.18], [1.562, 4.949, 11.95], [8.772, 8.4, 9.369], [0.85, 7.524, 11.169], [7.726, 6.59, 10.841], [0.416, 8.956, 10.54], [0.823, 3.657, 5.438], [2.984, 9.446, 11.051], [5.921, 0.853, 9.845], [6.378, 8.796, 10.548], [8.21, 2.716, 11.143], [1.734, 1.43, 12.411], [3.788, 9.513, 7.981], [1.086, 4.467, 7.889], [6.609, 2.054, 5.328], [2.963, 7.455, 6.011], [5.2, 6.496, 10.074], [4.731, 3.863, 5.703], [6.721, 0.43, 12.217], [4.74, 5.067, 9.524], [4.02, 1.155, 5.175], [2.926, 4.148, 11.611], [8.653, 1.907, 16.625], [4.393, 9.868, 11.75], [8.201, 5.135, 7.01], [9.337, 1.757, 5.58], [6.716, 5.608, 6.441], [8.984, 0.84, 14.41], [8.079, 3.522, 7.038], [2.84, 0.066, 7.212], [6.01, 0.874, 8.203], [5.936, 3.945, 9.865], [5.057, 2.26, 5.861], [9.622, 5.495, 6.24], [9.567, 1.86, 10.96], [5.835, 10.21, 11.091], [3.342, 8.028, 7.488], [1.396, 0.926, 5.133], [5.08, 5.308, 6.428], [0.379, 7.705, 16.341], [6.245, 7.247, 11.068], [7.493, 1.018, 7.524], [1.959, 0.034, 11.631], [4.199, 4.553, 12.51], [1.676, 6.366, 6.028], [3.323, 4.499, 10.056], [3.352, 8.433, 16.355], [0.098, 1.765, 12.19], [4.261, 6.503, 5.63], [3.325, 9.659, 9.497], [6.922, 4.664, 12.317], [0.707, 5.04, 6.377], [9.354, 9.359, 10.578], [0.707, 1.94, 7.405], [2.566, 2.561, 11.556], [5.08, 1.998, 7.474], [0.375, 3.937, 14.422], [9.071, 4.678, 22.328], [7.129, 8.158, 18.496], [0.009, 10.236, 17.884], [3.819, 2.092, 23.433], [7.319, 2.092, 23.435], [5.271, 10.058, 20.228], [5.568, 6.041, 23.808], [9.148, 7.931, 13.797], [2.142, 10.126, 20.177], [7.282, 5.204, 18.131], [0.687, 5.153, 18.119], [6.555, 1.355, 17.003], [0.315, 8.815, 22.052], [9.072, 3.236, 23.857], [3.819, 8.814, 22.049], [2.302, 1.27, 18.017], [8.046, 10.098, 17.148], [3.823, 6.092, 21.85], [5.166, 0.21, 17.908], [10.125, 7.549, 17.757], [7.313, 8.813, 22.05], [9.064, 9.927, 22.335], [7.317, 6.094, 21.85], [9.065, 0.792, 23.808], [9.052, 7.434, 20.038], [0.291, 6.362, 19.74], [5.567, 9.931, 22.338], [7.324, 3.564, 22.042], [2.068, 3.234, 23.851], [0.582, 0.849, 19.69], [9.048, 4.853, 20.077], [5.512, 4.046, 18.29], [2.017, 3.544, 16.656], [0.32, 6.095, 21.848], [5.572, 4.68, 22.326], [5.568, 0.796, 23.814], [0.316, 7.338, 23.438], [9.312, 10.257, 20.17], [3.818, 7.338, 23.438], [6.241, 0.786, 15.074], [9.063, 8.482, 23.862], [5.675, 4.95, 20.207], [8.799, 3.631, 18.434], [2.043, 4.94, 20.248], [7.197, 6.395, 19.775], [0.318, 2.091, 23.432], [2.067, 6.039, 23.804], [3.822, 3.563, 22.04], [2.067, 0.792, 23.805], [0.315, 0.844, 21.849], [2.563, 5.683, 14.346], [8.969, 9.004, 18.701], [7.314, 7.338, 23.439], [1.947, 7.647, 16.566], [2.212, 3.494, 18.782], [2.067, 9.926, 22.333], [4.563, 6.228, 13.923], [3.585, 6.448, 19.752], [2.866, 9.923, 15.921], [8.059, 3.473, 14.266], [4.201, 2.76, 19.136], [5.337, 7.454, 19.941], [3.825, 0.844, 21.851], [2.067, 8.481, 23.861], [3.706, 0.888, 19.698], [8.474, 6.096, 13.784], [7.315, 0.844, 21.852], [0.32, 3.564, 22.038], [5.564, 8.485, 23.867], [2.071, 4.678, 22.326], [9.068, 6.041, 23.806], [5.57, 3.238, 23.853], [1.903, 7.451, 19.679], [9.546, 4.061, 16.509], [10.486, 2.633, 18.886], [0.127, 6.423, 15.331], [7.523, 8.838, 14.391], [2.079, 2.167, 20.297], [0.569, 1.397, 15.846], [8.883, 8.982, 12.082], [4.071, 8.244, 17.815], [6.089, 5.299, 14.727], [5.505, 8.987, 18.755], [3.744, 5.144, 18.23], [6.344, 3.085, 11.532], [0.41, 7.229, 12.726], [1.009, 5.508, 13.619], [0.73, 4.74, 16.35], [7.35, 0.07, 13.957], [7.133, 2.579, 18.667], [2.217, 1.365, 13.898], [10.16, 8.89, 15.431], [9.492, 2.691, 15.068], [5.519, 2.965, 16.632], [2.529, 1.353, 15.988], [9.616, 0.192, 16.356]]}, "structure_after_r2SCAN": {"cell_angstrom": [10.5, 10.5, 29.0], "elements": "O O Si O O O O O O Si Si O Si Si Si O O O Si O O O Si O O O Si Si O O Si O O O Si O Si O O Si O O O O O Si O Si O Si Si O O Si Si Si O O O O O Si O O O O Si Si O O O O Hf O O Hf Hf O O Hf O O O Hf O O O O O O O O O Hf O O O Hf Hf O O Hf O Hf O O Hf O Hf O Hf O O O Hf O Hf Hf O O O O O Hf Hf O Hf Hf Hf Hf O O O O O O Hf O O O O Hf O O O O O O O O O O O O Ti O Te O Ti Ti Ti O O O Ti O Te Ti", "tags": "011110111000001011111011111000010110111000100010011000110110111011010101211221211111222112112222112221111222212121111222221121121111112211222222111111111111111111111111", "positions_angstrom": [[4.499, 5.243, 7.958], [10.305, 2.82, 9.776], [7.349, 5.006, 13.947], [4.103, 7.857, 15.014], [2.442, 7.95, 11.27], [5.368, 9.921, 7.787], [5.57, 7.206, 12.498], [9.118, 0.472, 10.249], [10.37, 6.552, 10.257], [0.792, 3.009, 8.608], [7.914, 2.068, 6.334], [8.447, 5.785, 8.467], [2.76, 0.124, 5.593], [0.438, 2.083, 5.823], [8.836, 6.817, 9.692], [2.792, 8.955, 5.18], [1.496, 5.052, 11.958], [8.749, 8.423, 9.353], [0.817, 7.589, 11.191], [7.681, 6.621, 10.81], [0.378, 9.012, 10.535], [0.823, 3.657, 5.438], [2.961, 9.521, 11.057], [5.909, 0.888, 9.833], [6.38, 8.872, 10.57], [8.128, 2.786, 11.087], [1.674, 1.557, 12.333], [3.788, 9.513, 7.981], [1.086, 4.467, 7.889], [6.609, 2.054, 5.328], [2.963, 7.455, 6.011], [5.186, 6.61, 10.0], [4.731, 3.863, 5.703], [6.695, 0.521, 12.244], [4.704, 5.156, 9.54], [4.02, 1.155, 5.175], [2.836, 4.242, 11.565], [8.624, 1.996, 16.684], [4.373, 9.948, 11.74], [8.201, 5.135, 7.01], [9.337, 1.757, 5.58], [6.716, 5.608, 6.441], [8.918, 0.972, 14.442], [8.079, 3.522, 7.038], [2.84, 0.066, 7.212], [6.01, 0.874, 8.203], [5.868, 4.029, 9.92], [5.057, 2.26, 5.861], [9.622, 5.495, 6.24], [9.472, 1.902, 10.919], [5.83, 10.283, 11.119], [3.342, 8.028, 7.488], [1.396, 0.926, 5.133], [5.08, 5.308, 6.428], [0.362, 7.849, 16.351], [6.218, 7.313, 11.046], [7.493, 1.018, 7.524], [1.941, 0.134, 11.596], [4.129, 4.585, 12.468], [1.676, 6.366, 6.028], [3.247, 4.678, 10.034], [3.323, 8.603, 16.229], [0.025, 1.82, 12.12], [4.261, 6.503, 5.63], [3.309, 9.674, 9.488], [6.891, 4.732, 12.362], [0.707, 5.04, 6.377], [9.307, 9.389, 10.579], [0.707, 1.94, 7.405], [2.429, 2.666, 11.347], [5.08, 1.998, 7.474], [0.267, 4.069, 14.452], [8.992, 4.705, 22.421], [7.083, 8.268, 18.613], [-0.045, 10.35, 17.947], [3.74, 2.118, 23.527], [7.24, 2.119, 23.529], [5.157, 10.064, 20.314], [5.489, 6.068, 23.902], [9.122, 8.018, 13.838], [2.052, 10.19, 20.225], [7.211, 5.288, 18.24], [0.615, 5.244, 18.197], [6.514, 1.436, 17.094], [0.236, 8.842, 22.145], [8.993, 3.263, 23.951], [3.74, 8.841, 22.142], [2.283, 1.363, 17.996], [8.014, 10.169, 17.18], [3.744, 6.119, 21.943], [5.151, 0.344, 18.035], [10.108, 7.674, 17.756], [7.234, 8.84, 22.144], [8.985, 9.954, 22.428], [7.238, 6.121, 21.943], [8.986, 0.819, 23.901], [9.013, 7.481, 20.07], [0.25, 6.408, 19.862], [5.488, 9.957, 22.431], [7.245, 3.591, 22.135], [1.989, 3.26, 23.944], [0.488, 0.916, 19.804], [9.002, 4.899, 20.17], [5.449, 4.091, 18.401], [1.912, 3.644, 16.697], [0.241, 6.122, 21.942], [5.493, 4.707, 22.42], [5.489, 0.822, 23.908], [0.237, 7.364, 23.531], [9.243, 10.289, 20.246], [3.739, 7.365, 23.531], [6.181, 0.844, 15.156], [8.984, 8.509, 23.956], [5.578, 5.013, 20.296], [8.754, 3.728, 18.515], [1.952, 4.95, 20.332], [7.122, 6.48, 19.87], [0.239, 2.118, 23.525], [1.988, 6.065, 23.898], [3.743, 3.589, 22.133], [1.988, 0.819, 23.898], [0.236, 0.87, 21.942], [2.517, 5.715, 14.368], [8.932, 9.061, 18.755], [7.235, 7.365, 23.532], [1.934, 7.812, 16.533], [2.146, 3.536, 18.839], [1.988, 9.952, 22.426], [4.485, 6.283, 13.894], [3.531, 6.406, 19.885], [2.822, 10.092, 15.807], [7.973, 3.568, 14.34], [4.134, 2.809, 19.233], [5.23, 7.486, 19.912], [3.746, 0.87, 21.944], [1.988, 8.508, 23.954], [3.644, 0.931, 19.795], [8.416, 6.193, 13.819], [7.236, 0.871, 21.945], [0.241, 3.59, 22.131], [5.486, 8.512, 23.96], [1.992, 4.704, 22.42], [8.989, 6.067, 23.9], [5.491, 3.265, 23.946], [1.888, 7.462, 19.74], [9.47, 4.172, 16.567], [10.429, 2.695, 18.939], [0.089, 6.55, 15.357], [7.509, 8.932, 14.411], [2.01, 2.206, 20.349], [0.532, 1.503, 15.829], [8.841, 9.007, 12.074], [4.155, 8.432, 17.604], [6.008, 5.406, 14.743], [5.432, 9.058, 18.791], [3.672, 5.171, 18.302], [6.293, 3.178, 11.581], [0.374, 7.313, 12.744], [0.95, 5.583, 13.656], [0.647, 4.87, 16.438], [7.296, 0.176, 14.027], [7.108, 2.651, 18.742], [2.186, 1.67, 13.8], [10.148, 9.026, 15.434], [9.429, 2.786, 15.135], [5.46, 3.028, 16.722], [2.474, 1.507, 16.017], [9.58, 0.29, 16.43]]}, "run_times": ["melt and quench of 2 cells with the learned potential PET-MAD, 64 runs (168 atoms): 2,744 to 5,994 s each on 4 vCPUs (AMD EPYC, Intel Xeon).", "r²SCAN relaxation, 128 runs (168 atoms): 97 to 1,153 s each on 16 vCPUs (AMD EPYC, Intel Xeon).", "HSE06 single point, 4 runs (168 atoms): 422 to 689 s each on 16 vCPUs (AMD EPYC, Intel Xeon)."]}